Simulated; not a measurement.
{"formula": "NdSF", "space_group": "P4/nmm", "property": "point defect", "of": {"defect": "N on S's site"}, "method": {"name": "HSE06 supercell at one k-point, with the atoms held where r²SCAN left them after a search in PBEsol, and corrected for its size", "program": "VASP 6.6.1, with our DFT code for the band gap and the permittivities, and pydefect 0.10.1 for the correction"}, "notes": ["Charges from +3 to −1 were calculated, in a supercell of 48 atoms whose images lie 10.5 Å apart. There, at one mean-value k-point, away from Γ, VASP relaxed 16 defect structures with PBEsol, and then, with r²SCAN, the best at each charge that the defect held. A relaxation stops, often at its first step in the second functional, once it is predicted to gain under 4 meV more in the first or 8 meV in the second, and that gain is counted. One that runs out of steps may have up to 50 meV left. The size correction (after Kumagai and Oba) uses a static permittivity of 13.6 to 15.6 by axis.", "Only the nearest neighbours are listed, so longer bonds may be left out.", "The remaining notes are on the crystal's structure and ground state.", "Nd is calculated as trivalent, with its 4f electrons held in the core, so their moment and levels are left out. Its PAW file is pslibrary's, regenerated with an added f projector that was set by agreement with VASP.", "The gap in r²SCAN is typically 20 to 30% too narrow, by our tests."], "values": {"host_band_gap_eV": 2.16, "stable_charges": [2, 1, -1], "transition_levels": [{"charges": "+2/+1", "above_valence_band_eV": 0.93, "below_conduction_band_eV": 1.23}, {"charges": "+1/-1", "above_valence_band_eV": 1.18, "below_conduction_band_eV": 0.98}]}, "structure": {"origin_choice": 2, "cell": {"a": 3.946, "c": 6.935}, "sites": [["Nd", "2c", 0.25, 0.25, 0.2281], ["S", "2c", 0.25, 0.25, 0.6487], ["F", "2a", 0.75, 0.25, 0]], "relaxed_in": "r²SCAN", "starting_structure": "a measured one from the Crystallography Open Database"}, "ground_state": {"method": "r²SCAN", "program": "our DFT code", "energy_above_hull_meV_per_atom": 0, "magnetic_order_without_4f_moments": "none"}, "notes_on_the_results": {"notes": ["VASP then ran HSE06 on five of the defect's structures and on the perfect cell, with the atoms held. Those are the states that were stable in r²SCAN or might become so, and the hybrid hasn't tested any other charge. The valence-band top is the perfect cell's highest level, moved by r²SCAN's step from its k-point to the true top, and the gap of 2.2 eV is HSE06's by our DFT code. The 4f electrons of Nd are held in the core, so any band edge, level or trapping that they would bring is left out.", "As the Fermi level rises through the gap, the defect's charge goes from +2 to +1, then −1. (+2/+1) lies 0.93 eV above the valence-band top and 1.23 eV below the conduction-band bottom. (+1/−1) lies 1.18 eV above the valence-band top and 0.98 eV below the conduction-band bottom. It takes more than one electron at once (negative U), and there the charge 0 lies 0.19 eV higher.", "Counting from the valence-band top, the study from r²SCAN's energies, in the same gap, has (+2/0) at 0.92 eV; (0/−1) at 1.21 eV.", "At a charge of −1, it has 5 Nd at 2.26 to 3.01 Å, 4 F at 2.95 to 3.15 Å and 3 S at 3.47 to 3.65 Å, where S had 5 Nd at 2.92 Å, 4 F at 3.14 Å and 4 S at 3.47 Å (of which 1 S is now 3.68 Å away), and one Nd atom has moved 0.8 Å towards the defect's site. At a charge of +1, it has 3 S at 1.77 to 3.49 Å, 3 Nd at 2.41 to 2.71 Å and 1 F at 3.16 Å, where S had 5 Nd at 2.92 Å, 4 F at 3.14 Å and 4 S at 3.47 Å (of which 2 Nd are now 3.49 to 4.13 Å away, 1 S is now 4.02 Å away and 3 F are now 3.35 to 3.97 Å away), and lies 1.1 Å off the site. At a charge of +2, with one unpaired electron and 76% of the atoms' spin on one N, it has 3 S at 1.69 to 3.22 Å and 2 Nd at 2.49 to 2.55 Å, where S had 5 Nd at 2.92 Å, 4 F at 3.14 Å and 4 S at 3.47 Å (of which 3 Nd are now 3.50 to 4.38 Å away, 1 S is now 4.03 Å away and 4 F are now 3.42 to 4.16 Å away), and lies 1.4 Å off the site."], "on_the_method": {"known_error": "Only two deep acceptors' levels were checked, which were 0.06 and 0.13 eV deeper than measured."}}, "run_times": {"this_property": ["Our DFT code, r²SCAN single point (6 atoms, 96 k-points): 5 s on 4 vCPUs (Intel Xeon).", "Our DFT code, HSE06 single point with band energies (6 atoms, 108 k-points, bands at 2 k-points): 45 s on 16 vCPUs (Intel Xeon).", "Our DFT code, r²SCAN single point with band energies (6 atoms, 216 k-points, bands at 4 k-points): 6 s on 4 vCPUs (Intel Xeon).", "Our DFT code, r²SCAN DFPT Γ-point phonons, permittivity and Born charges with their ground state (6 atoms, 128 k-points, 128-point k-mesh for the field's response in a reduced basis, 1,008-point k-mesh for the sum of the electric susceptibility): 4.0 min on 4 vCPUs (Intel Xeon).", "pydefect, finite-size charge corrections, 20 runs: 1 to 3 s each on 4 vCPUs, summing to 37 s.", "Its runs, timed or not, include those on the perfect crystal, and the semilocal search for the defect's structures."]}}